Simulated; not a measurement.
{"guest": "C", "face": "ε-TaN(10-11)", "about": "C in place of N, from the face inwards. That bears on whether it gathers at the face of a growing film of TaN, or is buried in it. The face was cut from the crystal with a = 5.21, c = 2.91 Å, with N outermost.", "method": "Plane-wave PAW DFT in VASP 6.6.1, with its usual datasets at 450 eV. rev-vdW-DF2 made the structures, from the proposals of the learned potential PET-MAD. RPBE, BEEF-vdW and r²SCAN+rVV10 are single points on those, with all lengths scaled to each one's own lattice. The face is an ideal one, in a small cell with no other defect, and energies are electronic unless they say otherwise. The slab is Ta45N45, 11.6 Å thick with its lowest 33 atoms held, in a cell of 0.84 nm² by 25.2 Å. Its k-mesh is 2×2 shifted for structures and 4×4 shifted for energies, which are extrapolated from a Gaussian smearing of 0.2 eV, and have a dipole correction. The slab's runs have no spin, and each state was tested for a magnet from one start in rev-vdW-DF2. Against rev-vdW-DF2's, lengths are +0.8% in RPBE, +0.4% in BEEF-vdW, -0.2% in r²SCAN+rVV10. The guest is counted from CH4 less 2 H2, in the gas, and the atom that it replaces from NH3 less 3/2 H2, in the gas, which needn't be in equilibrium with this compound.", "search": "One N atom was replaced in each of 4 of its planes. At each site, PET-MAD relaxed 32 starts up to 1.5 Å off the site, and DFT the lowest one or two that stayed within 2.4 Å of it and left the other atoms on theirs. Any structure in which whole planes of the film had slid was set aside, even if lower, since these values are for the unfaulted film. The guest may be lower between the atoms, on top of the face, or where a neighbour has filled the site, none of which is sought here, and nor is any barrier.", "known_errors": ["Our check against measurements, mostly quoted ones, had only lone atoms in pure metals, with no halogen and only two on a lattice site. It added the interstitials' zero-point energies. For the deepest H's energy against the enthalpy of solution in the bulk, in 14 cases (H), rev-vdW-DF2 was off by a mean 0.11 eV (24% of their mean size), and by 21% in the changes between them, which met our mark. The first figure is 42% in RPBE, 52% in BEEF-vdW and 23% in r²SCAN+rVV10. For the face's state against the deepest, beside the enthalpy of segregation, in 15 cases (C, S, Si and H), rev-vdW-DF2 was off by a mean 0.29 eV (23% of their mean size), and by 56% in the changes between them, which missed our mark. The first figure is 25% in RPBE, 25% in BEEF-vdW and 30% in r²SCAN+rVV10. Those on a lattice site were off by 0.70 eV (50%) and 0.75 eV (79%), against measurements that we had marked beforehand as weak.", "In random samples, the differences between a case's states and tops moved by a mean 0.01 eV (1% of their mean size) and at most 0.10 eV, in 174 cases, with two more k-points each way in rev-vdW-DF2. Lone atoms' formation energies then moved by a mean 0.01 eV (1% of their mean size) and at most 0.14 eV, in 171 cases. The Bader charges' grid wasn't tested.", "Our DFT code, a second code with its own datasets, differed on the energies between states and tops by a mean 0.02 eV (1% of their mean size) and at most 0.14 eV, in 122 cases, and in r²SCAN+rVV10 by a mean 0.02 eV (1% of their mean size) and at most 0.15 eV, in 122 cases. It didn't repeat the formation energies.", "On lattice sites, a larger slab moved those differences in rev-vdW-DF2 by a mean 0.11 eV (13% of their mean size) and at most 0.53 eV, in 18 cases, and the formation energies by a mean 0.09 eV (5% of their mean size) and at most 0.59 eV, in 20 cases.", "Between the atoms, a larger slab moved those differences in rev-vdW-DF2 by a mean 0.08 eV (4% of their mean size) and at most 0.37 eV, in 9 cases, and the formation energies by a mean 0.05 eV (4% of their mean size) and at most 0.20 eV, in 9 cases.", "With three times the starts, on the same potential, 1 of 119 states and 1 of 15 tops were new or over 0.05 eV lower."], "sites": [{"site_under_the_outermost_atoms_Å": 0.0, "the_guest_lies": "in the site", "formation_energy_eV": {"rev-vdW-DF2": 2.77, "RPBE": 2.63, "BEEF-vdW": 2.65, "r²SCAN+rVV10": 2.86, "range": "0.23 eV, 8% of their mean size", "signs": "agree"}, "energy_over_that_at_4.8_Å_eV": {"rev-vdW-DF2": 0.9, "RPBE": 0.97, "BEEF-vdW": 0.95, "r²SCAN+rVV10": 0.89, "range": "0.08 eV, 9% of their mean size", "signs": "agree"}, "in_rev-vdW-DF2": {"move_off_the_site_Å": 0.1, "height_over_the_clean_face's_outermost_atoms_Å": 0.1, "nearest_neighbours_Å": {"Ta": [2.0, 2.05, 2.12]}, "bader_charge_e": -1.46, "largest_move_of_a_film_atom_Å": 0.05, "it_and_its_neighbours_Å": "C 0.00 0.00 0.10; Ta -0.16 -1.89 -0.54; Ta 1.66 0.68 -0.89; Ta -1.55 0.63 -1.20"}}, {"site_under_the_outermost_atoms_Å": 0.8, "the_guest_lies": "in the site", "formation_energy_eV": {"rev-vdW-DF2": 2.19, "RPBE": 2.02, "BEEF-vdW": 2.07, "r²SCAN+rVV10": 2.27, "range": "0.25 eV, 12% of their mean size", "signs": "agree"}, "energy_over_that_at_4.8_Å_eV": {"rev-vdW-DF2": 0.32, "RPBE": 0.35, "BEEF-vdW": 0.37, "r²SCAN+rVV10": 0.31, "range": "0.06 eV, 18% of their mean size", "signs": "agree"}, "in_rev-vdW-DF2": {"move_off_the_site_Å": 0.1, "height_over_the_clean_face's_outermost_atoms_Å": -0.75, "nearest_neighbours_Å": {"Ta": [2.08, 2.14, 2.17, 2.23]}, "bader_charge_e": -1.59, "largest_move_of_a_film_atom_Å": 0.07, "it_and_its_neighbours_Å": "C 0.00 0.00 -0.75; Ta -1.81 1.01 -0.87; Ta 1.61 1.41 -0.58; Ta -0.73 -1.99 -1.19; Ta 0.68 0.02 -2.87"}}, {"site_under_the_outermost_atoms_Å": 2.4, "the_guest_lies": "in the site", "formation_energy_eV": {"rev-vdW-DF2": 1.76, "RPBE": 1.55, "BEEF-vdW": 1.59, "r²SCAN+rVV10": 1.86, "range": "0.31 eV, 18% of their mean size", "signs": "agree"}, "energy_over_that_at_4.8_Å_eV": {"rev-vdW-DF2": -0.11, "RPBE": -0.11, "BEEF-vdW": -0.11, "r²SCAN+rVV10": -0.1, "range": "0.01 eV, 9% of their mean size", "signs": "agree"}, "in_rev-vdW-DF2": {"move_off_the_site_Å": 0.04, "height_over_the_clean_face's_outermost_atoms_Å": -2.33, "nearest_neighbours_Å": {"Ta": [2.04, 2.09, 2.15, 2.17, 2.22]}, "bader_charge_e": -1.6, "largest_move_of_a_film_atom_Å": 0.04, "it_and_its_neighbours_Å": "C 0.00 0.00 -2.33; Ta 0.74 -0.71 -0.56; Ta 1.73 0.65 -3.31; Ta -1.60 0.44 -3.69; Ta -0.17 -2.09 -2.88; Ta -0.68 1.80 -1.22"}}, {"site_under_the_outermost_atoms_Å": 4.8, "the_guest_lies": "in the site", "formation_energy_eV": {"rev-vdW-DF2": 1.87, "RPBE": 1.66, "BEEF-vdW": 1.71, "r²SCAN+rVV10": 1.96, "range": "0.30 eV, 17% of their mean size", "signs": "agree"}, "in_rev-vdW-DF2": {"move_off_the_site_Å": 0.01, "height_over_the_clean_face's_outermost_atoms_Å": -4.79, "nearest_neighbours_Å": {"Ta": [2.07, 2.16, 2.16, 2.16, 2.17]}, "bader_charge_e": -1.66, "largest_move_of_a_film_atom_Å": 0.03, "it_and_its_neighbours_Å": "C 0.00 0.00 -4.79; Ta 1.71 0.65 -5.76; Ta -0.18 -2.08 -5.33; Ta -1.61 0.44 -6.16; Ta -0.72 1.73 -3.71; Ta 0.71 -0.79 -2.90"}}], "doubts": ["Some of these results are doubtful; see the notes after them."], "notes_on_the_results": {"doubts": ["The state at 4.8 Å may be a magnet, as its test with spin gave no usable energy."]}, "run_times": ["rev-vdW-DF2 single points on a crystal at several volumes in VASP (6 atoms): 472 s on 16 vCPUs (AMD EPYC).", "RPBE single points on a crystal at several volumes in VASP (6 atoms): 100 s on 16 vCPUs (AMD EPYC).", "BEEF-vdW single points on a crystal at several volumes in VASP (6 atoms): 478 s on 16 vCPUs (AMD EPYC).", "r²SCAN+rVV10 single points on a crystal at several volumes in VASP (6 atoms): 345 s on 16 vCPUs (Intel Xeon).", "a search with the learned potential PET-MAD, 5 runs (90 atoms): 65 to 95 s each on 16 vCPUs (AMD EPYC, Intel Xeon).", "rev-vdW-DF2 relaxation of a slab in VASP, with the learned potential PET-MAD choosing the steps, 6 runs (90 atoms): 639 to 879 s each on 16 vCPUs (AMD EPYC, Intel Xeon).", "rev-vdW-DF2 single point on a slab in VASP, with Bader's charges by critic2, 5 runs (90 atoms): 788 to 1,289 s each on 16 vCPUs (AMD EPYC, Intel Xeon).", "RPBE, BEEF-vdW and r²SCAN+rVV10 single points on a slab in VASP, 5 runs (90 atoms): 3,944 to 5,187 s each on 16 vCPUs (AMD EPYC, Intel Xeon).", "rev-vdW-DF2 test for spin in VASP, 5 runs (90 atoms): 1,275 to 6,415 s each on 16 vCPUs (AMD EPYC, Intel Xeon).", "rev-vdW-DF2 relaxation of a molecule, and its single points in four functionals, in VASP, 3 runs (2 to 5 atoms): 132 to 197 s each on 16 vCPUs (AMD EPYC, Intel Xeon)."]}